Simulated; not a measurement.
{"formula": "Pd2ZrSn", "space_group": "Fm-3m", "property": "relaxed structure and ground state", "method": {"name": "r²SCAN+D3", "program": "dft", "in_general": "The crystal is relaxed with density functional theory in a plane-wave PAW code, using r²SCAN+D3, with spin. That is r²SCAN, a meta-GGA functional, with the D3(BJ) correction for dispersion forces. DFT starts from a learned potential's guess (PET-MAD or PET-OMat) where that lies near the starting structure, and from the starting structure too where the guess goes far. A few collinear magnetic orders are tried wherever a moment survives, and the relaxation keeps the starting symmetry unless such an order lowers it. All this is at 0 K, for perfectly ordered crystals, without zero-point energy, spin–orbit coupling or a Hubbard U. D3 adds an attraction between pairs of atoms, whose strength goes by their elements and their numbers of neighbours. It is used with Becke–Johnson damping and without its three-body term. D4 has one, but its pair terms differ too, since they depend on charges and have other fitted numbers. In the binding between layers, chains or molecules, that difference outweighed the triples in about half of 38 crystals that we compared. For some elements the pairs' strength can change abruptly with the number of neighbours, which put steps of up to 75 meV per atom in the energies of their measured crystals as we scaled the cells. Such steps turned up with Cr, Mn, Fe, Co, Ni, Ge, Mo, Tc, Ru, Pd, In, Sn, W, Re, Tl and Pb, though seldom with some of them.", "caveats": ["Grey tin, the reference for Sn, really lies about 0.02 eV per atom below white tin, the metal (Mehl et al., arXiv:2010.07168), and r²SCAN makes that 0.13. So a metal's formation energy can be about 0.1 eV too high for each Sn atom, as our fit to measured intermetallics also finds, with a wide scatter. That changes its energy above competing phases only as far as elemental Sn is one of those competing phases."]}, "notes": ["Grey tin, the reference for Sn, really lies about 0.02 eV per atom below white tin, the metal (Mehl et al., arXiv:2010.07168), and r²SCAN makes that 0.13. So a metal's formation energy can be about 0.1 eV too high for each Sn atom, as our fit to measured intermetallics also finds, with a wide scatter. That changes its energy above competing phases only as far as elemental Sn is one of those competing phases.", "The dispersion term of r²SCAN+D3 can change abruptly with an atom's number of neighbours. As we scaled measured crystals' cells, this put steps of up to 2 meV per atom in the energies of some with Pd, and of up to 6 meV per atom in the energies of some with Sn. We didn't check this crystal or its elements' references for such a step. One could make its cell and energy wrong."], "values": {"volume_Å3_per_atom": 17.62, "density_g_per_cm3": 9.96, "formation_energy_eV_per_atom": -0.778, "band_gap_eV": 0.0, "magnetic_order": "none"}, "structure": {"cell": {"a": 6.557}, "sites": [["Pd", "8c", 0.25, 0.25, 0.25], ["Zr", "4a", 0, 0, 0], ["Sn", "4b", 0.5, 0.5, 0.5]], "relaxed_in": "r²SCAN+D3", "starting_structure": "a calculated one from the Materials Cloud three-dimensional crystals database, as copied in the data set Massive Atomic Diversity", "before_relaxation": {"space_group": "Fm-3m", "cell": {"a": 6.542}, "sites": [["Pd", "8c", 0.25, 0.25, 0.25], ["Zr", "4a", 0, 0, 0], ["Sn", "4b", 0.5, 0.5, 0.5]]}}, "notes_on_the_results": {"notes": ["Relaxed Pd₂ZrSn: space group Fm-3m, 4 atoms in the primitive cell, 17.62 Å³ per atom, 9.96 g/cm³", "Neighbours: Pd has 4 Sn at 2.84 Å, 4 Zr at 2.84 Å and 6 Pd at 3.28 Å. Zr has 8 Pd at 2.84 Å and 6 Sn at 3.28 Å. Sn has 8 Pd at 2.84 Å and 6 Zr at 3.28 Å.", "Formation energy: −0.778 eV per atom, from fcc Pd (space group Fm-3m, ferromagnetic in r²SCAN+D3, unlike the real metal; the moments lower it by about 10 meV per atom), ω-Zr (space group P6/mmm; r²SCAN+D3 puts this form 16 meV per atom lower than hcp Zr) and grey Sn (space group Fd-3m).", "Magnetism: no moments. No lower state came from starting with parallel or opposed spins.", "Band gap (r²SCAN+D3): none, so it is a metal. The density of states at the Fermi level, averaged over about 0.1 eV, is 0.40 per eV per atom."]}, "run_times": {"this_calculation": ["r²SCAN+D3 single point, 8 runs: from 3 s (4 atoms, 5×5×5 k-mesh, spin-polarised) to 8 s (8 atoms, 256 k-points, spin-polarised, light settings) on 4 vCPUs (AMD EPYC), summing to 39 s.", "r²SCAN+D3 relaxation, 2 runs (4 atoms): 5 s (8×8×8 k-mesh, 5 steps) and 10 s (14×14×14 k-mesh, 4 steps) on 4 vCPUs (AMD EPYC).", "r²SCAN+D3 single point with band energies (4 atoms, 9×9×9 k-mesh, bands at 108 k-points): 6 s on 4 vCPUs (AMD EPYC).", "s-dftd3, D3 dispersion energies at several volumes (4 atoms): 2 s on 4 vCPUs (AMD EPYC).", "Together these used 4.1 vCPU-minutes."]}}